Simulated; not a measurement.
{"formula": "C20H18N4O4", "space_group": "P-1", "property": "refractive index and optical absorption", "method": {"name": "r²SCAN+rVV10 by independent particles, moved to HSE06's gap, without excitons, local fields, phonons or spin–orbit coupling", "program": "dft", "known_error": "In our tests on three crystals of molecules or rare-gas atoms the refractive index was 6 to 9% too high, partly because their relaxed cells are denser than the measured ones."}, "notes": ["Local fields, which are strong in a molecule or a molecular ion, would lower the index most along its bonds, and can halve the birefringence, though they hardly changed a carbonate's.", "The onsets rest on HSE06's gap, which is too narrow in such crystals, and leave out excitons, which lower a real edge and so take back much of that error, or reverse it. In our two tests, that gap lay 0.3 and 0.4 eV above the measured edge of absorption.", "Coordinates of k are in the reciprocal axes of the conventional cell.", "The remaining notes are on the crystal's structure and ground state.", "In a crystal of molecules, the gap in r²SCAN+rVV10 was typically 35 to 45% narrower than by G₀W₀ in our tests."], "values": {"refractive_index_at_long_wavelengths": 1.86, "electronic_permittivity": 3.46, "refractive_index_at_589_nm": 1.96, "refractive_index_at_589_nm_by_polarisation": {"at 35° from b": 1.58, "at 52° from c": 1.93, "at 36° from a": 2.3}, "birefringence_at_long_wavelengths": 0.55, "birefringence_at_589_nm": 0.724, "abbe_number": 9.7, "onset_of_direct_absorption_at_1_per_μm_eV": 3.57, "onset_above_band_gap_eV": 0.18, "onset_of_direct_absorption_at_10_per_μm_eV": 3.57, "direct_absorption_at_589_nm_per_μm": 0, "efficiency_of_an_ideal_solar_cell_0.5_μm_thick_by_direct_absorption_percent": 1.0}, "structure": {"cell": {"a": 6.561, "b": 8.47, "c": 8.544, "alpha": 67.27, "beta": 69.98, "gamma": 86.25}, "sites": [["C", "2i", -0.0013, 0.1025, 0.237], ["C", "2i", 0.0766, 0.529, 0.5289], ["C", "2i", 0.2261, 0.9014, 0.1544], ["C", "2i", 0.2374, 0.5657, 0.694], ["C", "2i", 0.2989, 0.5676, 0.8345], ["C", "2i", 0.3222, 0.7306, 0.2164], ["C", "2i", 0.3615, 0.6669, 0.5131], ["C", "2i", 0.3941, 0.2315, 0.3929], ["C", "2i", 0.4843, 0.6694, 0.7879], ["C", "2i", 0.4534, 0.2296, 0.5347], ["H", "2i", 0.103, 0.8872, 0.6374], ["H", "2i", 0.0973, 0.8989, 0.844], ["H", "2i", 0.1246, 0.2083, 0.1596], ["H", "2i", 0.202, 0.4953, 0.9747], ["H", "2i", 0.2739, 0.6519, 0.1584], ["H", "2i", 0.2504, 0.1542, 0.4225], ["H", "2i", 0.3609, 0.1514, 0.6741], ["H", "2i", 0.4989, 0.7558, 0.1606], ["H", "2i", 0.4637, 0.3258, 0.1066], ["O", "2i", 0.0976, 0.9417, 0.2901], ["O", "2i", 0.2654, 0.9905, 0.996], ["N", "2i", 0.0619, 0.4813, 0.6996], ["N", "2i", 0.2569, 0.6403, 0.4097]], "relaxed_in": "r²SCAN+rVV10", "starting_structure": "a measured one from the Crystallography Open Database"}, "ground_state": {"method": "r²SCAN+rVV10", "program": "dft", "energy_above_hull_meV_per_atom": 208, "magnetic_order": "none"}, "notes_on_the_results": {"notes": ["Every transition is moved up by 0.64 eV, which makes the least direct gap 3.57 eV, as in HSE06. The band gap in HSE06 is 3.39 eV, and without phonons nothing is absorbed between the two.", "The transition across r²SCAN+rVV10's least direct gap, at a point near k = (−0.14, 0.06, 0.33), is allowed: its Kane energy 2|p|²/m is 2.36 eV, as a mean over polarisations.", "Some polarisation reaches 1 per μm at 3.57 eV, and at 3.76 eV all of them do, a spread of 0.19 eV. The first polarisation lies at 32° from a and the last at 52° from a, 83° apart.", "Up to 11 eV, the mean ε₂, smoothed by 0.1 eV, has peaks of 9.1 at 3.7 eV, 3.3 at 6.0 eV, 1.8 at 7.5 eV and 1.3 at 9.1 eV.", "The remaining notes are on the crystal's structure and ground state.", "Its volume ends 6% smaller than in the measured structure from which it began. The calculation leaves out thermal and zero-point expansion."]}, "run_times": {"this_property": ["HSE06 single point with band energies (46 atoms, 36 k-points, bands at 8 k-points): 26 s on 32 vCPUs (AMD EPYC).", "r²SCAN+rVV10 single point with independent-particle optics (46 atoms, 48 k-points, 176 bands, k·p interpolation between the k-points): 33 s on 16 vCPUs (AMD EPYC).", "r²SCAN+rVV10 single point with independent-particle optics (46 atoms, 48 k-points, 1 k-point for the optics, 63 empty bands): 28 s on 16 vCPUs (AMD EPYC).", "Together these used 30 vCPU-minutes."]}}